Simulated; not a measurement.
{"material": "I4/mmm PbF₄(001) on P6₃/mmc LiO(10-12)", "family": "junctions of semiconductors and insulators", "design": {"substrate": "LiO", "film": "PbF4", "fit": 1}, "method": "One abrupt interface between two stoichiometric slabs in vacuum, at 0 K, with the film strained to the substrate. Indices are on the axes of each space group's standard setting. Each crystal was relaxed beforehand in r²SCAN+rVV10 in VASP. The learned potential PET-MAD ranked its faces and endings, and with D3 chose the arrangement, and but for magnetic metals and some other magnets set the film's thinning and inner displacements and each slab's far face, which DFT holds as they are. r²SCAN+rVV10 in our DFT code (PAW, 480 eV, dipole correction) relaxed up to 6 Å on each side of the interface, and the same atoms of each slab alone, for up to three pairs of endings. The values are those of the pair with the highest work of separation less the cost of its two cuts, which is the potential's less what the bare slabs gain in DFT. Band edges are those of the unstrained bulk crystals in HSE06, plus any spin–orbit shift from r²SCAN in VASP, lined up by the atoms' potentials in each slab's middle, and followed to the interface along any field there.", "check_against_measurements": {"summary": "The valence offsets were compared with published measurements on 103 pairs, whatever face was measured, and the conduction offsets on 40, many of them derived from measured gaps. They were 0.91 and 0.93 eV off (root mean square). Half of the valence offsets were within 0.38 eV, but 19 missed by over 1 eV, and the worst by 3.9 eV. Sorted afterwards, those with a face that is said to be made neutral by a partly filled plane, or with a warning of a field, did no better than predicting no change, and those with a gap of over 6 eV were about 1.2 eV off. The work and the dipole are unchecked. About a fifth of the library was added after this comparison: most of its magnets, ordered alloys and semimetals, every crystal of over 24 atoms, and those with Pr, Nd or a noble gas.", "properties": {"valence offset": {"bar": "missed, with a mean error in a change of 0.92 eV, against a bar of 0.35 and 1.76 for predicting no change", "least_change_taken_as_resolved": "0.95 eV"}, "conduction offset": {"bar": "missed, with a mean error in a change of 0.70 eV, against a bar of 0.35 and 1.42 for predicting no change", "least_change_taken_as_resolved": "0.95 eV"}}}, "known_limit": "Our DFT code often warns that a k-mesh, which is shifted off Γ, lacks the crystal's symmetry. For 107 bulk crystals with that warning, the HSE06 gaps were within 0.1 eV of VASP's. Its effect on the slabs is untested.", "warnings": ["Nothing tests how far the two crystals would react in time, or whether this interface could be grown. Other faces, endings or oxygen contents can give very different values."], "caution": "Some of these results are doubtful; see the notes after them.", "substrate": {"formula": "LiO", "space_group": "P6_3/mmc", "lattice_lengths_A": [3.1, 3.1, 7.562], "face": "(10-12)", "cells_in_the_ending": 1, "outer_planes_before_relaxing": "O, LiO at 0.6 Å, Li₂O at 0.8 Å, Li at 1.2 Å", "on_the_relaxed_bare_face": "each element's outermost atom lies at a depth of 0.0 Å for O and 0.2 Å for Li", "hse06_gap_eV": 4.36, "r2scan_rvv10_gap_without_spin_orbit_coupling_eV": 2.72, "spin_orbit_coupling_included": false, "bare_ionisation_energy_eV": 6.3, "bare_electron_affinity_eV": 1.94}, "film": {"formula": "PbF4", "space_group": "I4/mmm", "lattice_lengths_A": [4.281, 4.281, 7.691], "face": "(001)", "cells_in_the_ending": 1, "outer_planes_before_relaxing": "F, PbF₂ at 2.0 Å", "on_the_relaxed_bare_face": "each element's outermost atom lies at a depth of 0.0 Å for F and 2.0 Å for Pb", "note": "The lattice lengths are the unstrained crystal's, and the bare levels the strained film's.", "hse06_gap_eV": 3.76, "r2scan_rvv10_gap_without_spin_orbit_coupling_eV": 2.58, "spin_orbit_coupling_included": true, "bare_ionisation_energy_eV": 11.99, "bare_electron_affinity_eV": 8.23}, "fit": "3 cells of PbF₄(001) on 2 of LiO(10-12), with [110] along [1-210], in 57.5 Å² and 203 atoms; the film is strained by +2.4% and +2.1% in the plane and −0.6% along its normal", "values": {"valence_offset_eV": -2.75, "conduction_offset_eV": -3.36, "work_of_separation_J_per_m2": 2.36, "shortest_distance_across_A": 1.78, "interface_dipole_eV": 2.93, "alignment": "staggered (type II), with the lower conduction edge in PbF₄ and the higher valence edge in LiO"}, "standard_errors": {"valence_offset_eV": 0.09, "conduction_offset_eV": 0.09, "interface_dipole_eV": 0.09}, "definitions": {"valence_offset_eV": "The film's valence edge less the substrate's.", "conduction_offset_eV": "The film's conduction edge less the substrate's.", "work_of_separation_J_per_m2": "The energy to part the interface into two relaxed slabs, with the film still strained.", "shortest_distance_across_A": "The shortest distance between an atom of the substrate and one of the film.", "interface_dipole_eV": "How far joining raises the film's levels against the substrate's, from where a common vacuum level puts them.", "standard_errors": "Rough allowances for tied endings, a field in a slab, charge in r²SCAN's bands or a semimetal's gap on the k-mesh. They aren't statistical, and leave out the method's own error."}, "search": ["the learned potential PET-MAD, with D3's dispersion, relaxed 32 placings of 2 pairs of endings, and has a work of separation of 2.21 J/m² for this one", "LiO ends, before relaxing and in one cell of its face, in O, LiO at 0.6 Å, Li₂O at 0.8 Å, Li at 1.2 Å", "PbF₄ ends, before relaxing and in one cell of its face, in F, PbF₂ at 2.0 Å"], "other_endings": ["in the same DFT with LiO ending in LiO, Li at 0.4 Å, O at 1.2 Å, O at 1.7 Å (the cut goes through a plane of Li₂O₂, and leaves it partly filled, with LiO), which ranks 0.32 J/m² behind: valence offset −1.76 eV, conduction offset −2.37 eV, dipole +5.19 eV and work of separation 2.07 J/m², with a bare ionisation energy of 5.04 eV for LiO and F–Li nearest across (its joined cell's furthest atom, of Li, moved 3.22 Å; less sure, for a field in a slab, next to no gap in the joined cell, a rearranged joined cell, a rearranged bare slab and the start of a reaction or of mixing)"], "bonding": "shortest distance across 1.78 Å (F–Li, the film's atom first); contacts within 1.17 times their covalent radii and 0.7 Å of both atoms' shortest: F–Li 24.3 per nm² at 1.78–1.96 Å, Pb–O 3.5 per nm² at 2.22–2.32 Å", "structure": {"cell_A": [[-6.201, 0.0, 0.0], [-3.1, -9.275, 0.0], [0.0, 0.0, 50.4]], "symbols": "O Li O Li Li O Li O O Li O Li Li O Li O O Li O Li Li O Li O O Li O Li Li O Li O O Li O Li Li O Li O O Li O Li Li O Li O O Li O Li Li O Li O O Li O Li Li O Li O O Li O Li Li O Li O O Li O Li Li O Li O O Li O Li Li O Li O O Li O Li Li O Li O O Li O Li Li O Li O O Li O Li Li O Li O O Li O Li Li O Li O O Li O Li Li O Li O F Pb F F F F Pb F F F F Pb F F F F Pb F F F F Pb F F F F Pb F F F F Pb F F F F Pb F F F F Pb F F F F Pb F F F F Pb F F F F Pb F F F F Pb F F F F Pb F F F F Pb F F F", "substrate_atoms": 128, "positions_from_the_learned_potential_A": [[-3.1, -8.12, 6.78], [-4.64, -4.01, 7.01], [-6.19, -3.04, 7.27], [-4.66, -1.4, 7.43], [-3.1, -6.48, 7.7], [-3.1, -0.16, 7.54], [-4.65, -8.33, 7.66], [-6.19, -4.37, 8.04], [-4.65, -6.6, 8.87], [-3.1, -2.64, 9.18], [-4.65, -1.52, 9.52], [-3.11, -0.05, 9.55], [-4.65, -4.73, 9.64], [-4.65, -7.88, 9.69], [-6.2, -6.79, 10.04], [-4.65, -2.79, 10.36], [-3.1, -5.08, 10.98], [-4.65, -1.08, 11.41], [-6.2, -9.21, 11.69], [-4.65, -7.77, 11.77], [-3.1, -3.14, 11.77], [-3.1, -6.34, 11.85], [-4.65, -5.2, 12.14], [-6.2, -1.19, 12.58], [-4.65, -3.53, 13.15], [-3.1, -8.8, 13.6], [-4.65, -7.65, 13.88], [-3.1, -6.22, 13.96], [-4.65, -1.58, 13.96], [-4.65, -4.79, 14.04], [-6.2, -3.64, 14.33], [-4.65, -8.91, 14.77], [-3.1, -1.98, 15.34], [-4.65, -7.24, 15.79], [-6.2, -6.1, 16.07], [-4.65, -4.66, 16.15], [-3.1, -0.03, 16.15], [-3.1, -3.23, 16.23], [-4.65, -2.09, 16.52], [-6.2, -7.35, 16.96], [-4.65, -0.42, 17.53], [-3.1, -5.69, 17.98], [-4.65, -4.54, 18.26], [-3.1, -3.11, 18.34], [-4.65, -7.75, 18.34], [-4.65, -1.68, 18.42], [-6.2, -0.53, 18.71], [-4.66, -5.78, 19.12], [-3.1, -8.11, 19.67], [-4.67, -4.13, 20.18], [-6.2, -2.92, 20.39], [-4.69, -1.55, 20.55], [-3.1, -6.16, 20.64], [-3.1, -0.11, 20.53], [-4.66, -8.25, 20.89], [-6.21, -4.09, 21.32], [-4.74, -6.56, 21.84], [-3.0, -2.69, 22.2], [-4.57, -1.42, 22.51], [-3.07, -0.05, 22.8], [-4.56, -4.78, 22.91], [-4.87, -7.64, 22.7], [-6.21, -7.05, 24.22], [-4.46, -2.62, 23.32], [-6.2, -8.12, 6.78], [-1.54, -4.01, 7.01], [-3.09, -3.04, 7.27], [-1.56, -1.4, 7.43], [-6.2, -6.48, 7.7], [-6.2, -0.16, 7.54], [-7.75, -8.33, 7.66], [-3.09, -4.37, 8.04], [-7.75, -6.6, 8.87], [-6.2, -2.64, 9.18], [-1.55, -1.52, 9.52], [-6.21, -0.05, 9.55], [-7.75, -4.73, 9.64], [-7.75, -7.88, 9.69], [-3.1, -6.79, 10.04], [-1.55, -2.79, 10.36], [-6.2, -5.08, 10.98], [-1.55, -1.08, 11.41], [-3.1, -9.21, 11.69], [-7.75, -7.77, 11.77], [-6.2, -3.14, 11.77], [-6.2, -6.34, 11.85], [-7.75, -5.2, 12.14], [-3.1, -1.19, 12.58], [-1.55, -3.53, 13.15], [-6.2, -8.8, 13.6], [-7.75, -7.65, 13.88], [-6.2, -6.22, 13.96], [-1.55, -1.58, 13.96], [-7.75, -4.79, 14.04], [-3.1, -3.64, 14.33], [-7.75, -8.91, 14.77], [-6.2, -1.98, 15.34], [-7.75, -7.24, 15.79], [-3.1, -6.1, 16.07], [-7.75, -4.66, 16.15], [-6.2, -0.03, 16.15], [-6.2, -3.23, 16.23], [-1.55, -2.09, 16.52], [-3.1, -7.35, 16.96], [-1.55, -0.42, 17.53], [-6.2, -5.69, 17.98], [-1.55, -4.54, 18.26], [-6.2, -3.11, 18.34], [-7.75, -7.75, 18.34], [-1.55, -1.68, 18.42], [-3.1, -0.53, 18.71], [-7.74, -5.78, 19.11], [-6.2, -8.12, 19.67], [-1.52, -4.13, 20.17], [-3.09, -2.99, 20.33], [-1.49, -1.53, 20.53], [-6.22, -6.13, 20.65], [-6.2, -0.05, 20.56], [-7.74, -8.27, 20.91], [-3.08, -4.26, 21.22], [-7.67, -6.57, 21.89], [-6.21, -2.56, 22.59], [-1.6, -1.37, 22.58], [-3.11, -8.82, 23.23], [-7.78, -4.75, 23.04], [-7.54, -7.65, 22.71], [-3.13, -6.34, 25.21], [-1.69, -2.45, 23.54], [-6.0, -5.18, 43.62], [-6.0, -5.18, 41.66], [-1.35, -3.63, 41.69], [-7.56, -6.72, 41.69], [-2.9, -5.17, 39.62], [-6.01, -5.18, 39.7], [-2.9, -5.17, 37.65], [-7.55, -6.72, 37.65], [-1.35, -3.62, 37.65], [-6.0, -5.17, 35.8], [-2.9, -5.17, 35.68], [-6.0, -5.17, 33.83], [-1.35, -3.62, 33.83], [-7.55, -6.72, 33.83], [-2.9, -5.17, 31.98], [-6.0, -5.17, 31.85], [-2.9, -5.17, 30.0], [-7.55, -6.72, 30.0], [-1.35, -3.62, 30.0], [-6.09, -5.12, 28.29], [-2.84, -5.11, 28.04], [-6.2, -4.97, 26.32], [-1.43, -3.56, 26.0], [-7.44, -6.5, 25.56], [-6.16, -4.96, 24.02], [-2.9, -8.27, 43.62], [-2.9, -8.27, 41.66], [-4.45, -6.72, 41.69], [-1.35, -0.54, 41.69], [-6.0, -8.26, 39.62], [-2.91, -8.27, 39.7], [-6.0, -8.26, 37.65], [-1.35, -0.53, 37.65], [-4.45, -6.72, 37.65], [-2.9, -8.26, 35.8], [-6.0, -8.26, 35.68], [-2.9, -8.26, 33.83], [-4.45, -6.72, 33.83], [-1.35, -0.53, 33.83], [-6.0, -8.26, 31.98], [-2.9, -8.26, 31.85], [-6.0, -8.26, 30.0], [-1.35, -0.53, 30.0], [-4.45, -6.72, 30.0], [-2.88, -8.09, 27.98], [-5.87, -8.36, 28.0], [-0.76, -0.03, 26.61], [-4.95, -6.6, 25.71], [-2.87, -0.03, 24.53], [-3.08, -8.15, 24.82], [-2.9, -2.08, 43.62], [-2.9, -2.08, 41.66], [-4.45, -0.54, 41.69], [-4.45, -3.63, 41.69], [-6.0, -2.08, 39.62], [-2.91, -2.08, 39.7], [-6.0, -2.08, 37.65], [-4.45, -3.62, 37.65], [-4.45, -0.53, 37.65], [-2.9, -2.08, 35.8], [-6.0, -2.08, 35.68], [-2.9, -2.08, 33.83], [-4.45, -0.53, 33.83], [-4.45, -3.62, 33.83], [-6.0, -2.08, 31.98], [-2.9, -2.08, 31.85], [-6.0, -2.08, 30.0], [-4.45, -3.62, 30.0], [-4.45, -0.53, 30.0], [-2.83, -1.66, 27.06], [-6.07, -2.08, 27.99], [-3.34, -2.15, 25.14], [-5.21, -1.26, 25.49], [-4.43, -3.88, 26.1], [-3.09, -5.01, 23.95]], "relaxed_positions_A": [[-3.1, -8.12, 6.78], [-4.64, -4.01, 7.01], [-6.19, -3.04, 7.27], [-4.66, -1.4, 7.43], [-3.1, -6.48, 7.7], [-3.1, -0.16, 7.54], [-4.65, -8.33, 7.66], [-6.19, -4.37, 8.04], [-4.65, -6.6, 8.87], [-3.1, -2.64, 9.18], [-4.65, -1.52, 9.52], [-3.11, -0.05, 9.55], [-4.65, -4.73, 9.64], [-4.65, -7.88, 9.69], [-6.2, -6.79, 10.04], [-4.65, -2.79, 10.36], [-3.1, -5.08, 10.98], [-4.65, -1.08, 11.41], [-6.2, -9.21, 11.69], [-4.65, -7.77, 11.77], [-3.1, -3.14, 11.77], [-3.1, -6.34, 11.85], [-4.65, -5.2, 12.14], [-6.2, -1.19, 12.58], [-4.65, -3.53, 13.15], [-3.1, -8.8, 13.6], [-4.65, -7.65, 13.88], [-3.1, -6.22, 13.96], [-4.65, -1.58, 13.96], [-4.65, -4.79, 14.04], [-6.2, -3.64, 14.33], [-4.65, -8.91, 14.77], [-3.1, -1.98, 15.34], [-4.65, -7.24, 15.79], [-6.2, -6.1, 16.07], [-4.65, -4.66, 16.15], [-3.1, -0.03, 16.15], [-3.1, -3.23, 16.23], [-4.65, -2.09, 16.52], [-6.2, -7.35, 16.96], [-4.65, -0.42, 17.53], [-3.1, -5.69, 17.98], [-4.65, -4.54, 18.26], [-3.1, -3.11, 18.34], [-4.65, -7.75, 18.34], [-4.65, -1.68, 18.42], [-6.2, -0.53, 18.71], [-4.66, -5.79, 19.13], [-3.11, -8.09, 19.73], [-4.67, -4.13, 20.19], [-6.2, -2.95, 20.45], [-4.67, -1.57, 20.56], [-3.09, -6.15, 20.45], [-3.09, -0.14, 20.59], [-4.65, -8.28, 20.98], [-6.21, -4.19, 21.32], [-4.97, -6.59, 21.97], [-2.92, -2.78, 22.27], [-4.69, -1.44, 22.59], [-3.08, -0.19, 22.71], [-4.67, -4.82, 22.9], [-5.28, -7.57, 22.82], [-6.43, -7.59, 24.74], [-4.45, -2.69, 23.29], [-6.2, -8.12, 6.78], [-1.54, -4.01, 7.01], [-3.09, -3.04, 7.27], [-1.56, -1.4, 7.43], [-6.2, -6.48, 7.7], [-6.2, -0.16, 7.54], [-7.75, -8.33, 7.66], [-3.09, -4.37, 8.04], [-7.75, -6.6, 8.87], [-6.2, -2.64, 9.18], [-1.55, -1.52, 9.52], [-6.21, -0.05, 9.55], [-7.75, -4.73, 9.64], [-7.75, -7.88, 9.69], [-3.1, -6.79, 10.04], [-1.55, -2.79, 10.36], [-6.2, -5.08, 10.98], [-1.55, -1.08, 11.41], [-3.1, -9.21, 11.69], [-7.75, -7.77, 11.77], [-6.2, -3.14, 11.77], [-6.2, -6.34, 11.85], [-7.75, -5.2, 12.14], [-3.1, -1.19, 12.58], [-1.55, -3.53, 13.15], [-6.2, -8.8, 13.6], [-7.75, -7.65, 13.88], [-6.2, -6.22, 13.96], [-1.55, -1.58, 13.96], [-7.75, -4.79, 14.04], [-3.1, -3.64, 14.33], [-7.75, -8.91, 14.77], [-6.2, -1.98, 15.34], [-7.75, -7.24, 15.79], [-3.1, -6.1, 16.07], [-7.75, -4.66, 16.15], [-6.2, -0.03, 16.15], [-6.2, -3.23, 16.23], [-1.55, -2.09, 16.52], [-3.1, -7.35, 16.96], [-1.55, -0.42, 17.53], [-6.2, -5.69, 17.98], [-1.55, -4.54, 18.26], [-6.2, -3.11, 18.34], [-7.75, -7.75, 18.34], [-1.55, -1.68, 18.42], [-3.1, -0.53, 18.71], [-7.74, -5.8, 19.12], [-6.19, -8.16, 19.72], [-1.52, -4.13, 20.17], [-3.1, -3.05, 20.4], [-1.5, -1.54, 20.52], [-6.22, -6.17, 20.46], [-6.2, -0.07, 20.59], [-7.75, -8.3, 20.95], [-3.08, -4.32, 21.25], [-7.53, -6.61, 21.95], [-6.23, -2.68, 22.49], [-1.55, -1.43, 22.66], [-2.98, -9.8, 23.75], [-7.81, -4.96, 23.02], [-7.23, -7.61, 22.79], [-3.27, -6.47, 25.05], [-1.65, -2.46, 23.69], [-6.04, -5.16, 43.6], [-6.04, -5.16, 41.64], [-1.39, -3.61, 41.67], [-7.59, -6.71, 41.67], [-2.94, -5.15, 39.6], [-6.05, -5.16, 39.68], [-2.94, -5.15, 37.63], [-7.59, -6.7, 37.63], [-1.39, -3.61, 37.63], [-6.04, -5.16, 35.78], [-2.94, -5.16, 35.66], [-6.04, -5.15, 33.81], [-1.39, -3.61, 33.81], [-7.59, -6.7, 33.81], [-2.94, -5.16, 31.96], [-6.04, -5.16, 31.83], [-2.94, -5.15, 29.98], [-7.59, -6.7, 29.98], [-1.39, -3.61, 29.98], [-6.14, -5.12, 28.19], [-2.92, -5.13, 28.01], [-6.33, -5.0, 26.22], [-1.6, -3.55, 26.05], [-7.68, -6.5, 25.68], [-6.24, -4.87, 24.07], [-2.94, -8.25, 43.6], [-2.94, -8.25, 41.64], [-4.49, -6.7, 41.67], [-1.39, -0.52, 41.67], [-6.04, -8.25, 39.6], [-2.95, -8.25, 39.68], [-6.04, -8.24, 37.63], [-1.39, -0.52, 37.63], [-4.49, -6.7, 37.63], [-2.94, -8.25, 35.78], [-6.04, -8.25, 35.66], [-2.94, -8.24, 33.81], [-4.49, -6.7, 33.81], [-1.39, -0.52, 33.81], [-6.04, -8.25, 31.96], [-2.94, -8.25, 31.83], [-6.04, -8.24, 29.98], [-1.39, -0.52, 29.98], [-4.49, -6.7, 29.98], [-2.55, -8.22, 27.9], [-5.81, -8.21, 28.0], [-0.76, -0.0, 26.67], [-5.05, -6.64, 25.77], [-3.09, -0.12, 24.57], [-3.23, -8.25, 24.58], [-2.94, -2.07, 43.6], [-2.94, -2.07, 41.64], [-4.49, -0.52, 41.67], [-4.49, -3.62, 41.67], [-6.04, -2.06, 39.6], [-2.95, -2.07, 39.68], [-6.04, -2.06, 37.63], [-4.49, -3.61, 37.63], [-4.49, -0.52, 37.63], [-2.94, -2.06, 35.78], [-6.04, -2.06, 35.66], [-2.94, -2.06, 33.81], [-4.49, -0.52, 33.81], [-4.49, -3.61, 33.81], [-6.04, -2.06, 31.96], [-2.94, -2.06, 31.83], [-6.04, -2.06, 29.98], [-4.49, -3.61, 29.98], [-4.49, -0.52, 29.98], [-3.05, -1.57, 27.08], [-6.14, -2.04, 27.98], [-3.4, -2.24, 25.19], [-5.41, -1.33, 25.33], [-4.54, -3.89, 26.12], [-3.18, -5.03, 23.92]], "largest_force_eV_per_A": 0.208}, "notes_on_the_results": {"warnings": ["The slab of LiO carries a field, by which its levels are put 0.57 eV higher at the interface than in its middle. The values are less sure for that.", "The slab of PbF₄ carries a field, by which its levels are put 0.14 eV lower at the interface than in its middle. The values are less sure for that.", "The joined cell has rearranged, moving an atom of Li in LiO by 2.0 Å and an atom of F in PbF₄ by 3.0 Å, and another search could end elsewhere.", "The crystals have begun to react or mix, and the values include that. These atoms have lost at least half of their shortest bonds to their own crystal, and are bonded to the other: 2 Li of LiO (from O to F) and 4 F of PbF₄ (from Pb to Li).", "The calculated cell of PbF₄ differs in shape from its measured one by over 5%, so the fit and the strains may not be the real crystal's."]}, "run_times": ["structure search with the learned potential PET-MAD and D3 (203 atoms): 785 s on 16 vCPUs (AMD EPYC).", "r²SCAN+rVV10 potentials and edges of a bulk crystal in our DFT code, 2 runs (5 to 8 atoms): 4 to 5 s each on 16 vCPUs (AMD EPYC).", "HSE06 band edges of a bulk crystal in our DFT code, 2 runs (5 to 8 atoms): 3 to 6 s each on 16 vCPUs (AMD EPYC).", "r²SCAN+rVV10 relaxation of a slab in our DFT code, 6 runs (75 to 203 atoms): 97 to 1,928 s each on 16 vCPUs (Intel Xeon).", "r²SCAN+rVV10 single point of a slab in our DFT code, 5 runs (75 to 203 atoms): 43 to 222 s each on 16 vCPUs (Intel Xeon)."]}